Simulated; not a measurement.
{"formula": "Cu2SiSeS2", "space_group": "Imm2", "property": "shifts of the vibrations at Γ with pressure", "method": {"name": "harmonic modes at Γ, from force constants by perturbation theory in r²SCAN, in cells with 2% less and more volume, with the shape and atoms relaxed", "program": "The DFT code, with our own scripts for the modes and their slopes", "known_error": "In our tests on 14 insulators without moments, half of 62 measured slopes, all under 10 cm⁻¹ per GPa, were met within 0.4, and nine in ten within 1.1."}, "notes": ["A Grüneisen parameter is −d ln ν/d ln V, and a slope is that times the frequency over the bulk modulus, both at zero pressure and 0 K.", "In our tests, two codes' Grüneisen parameters differed by up to 0.15 for lines above 170 cm⁻¹, and mostly by up to 0.4 for those from 90 to 150, and none under 90 was compared. For a line near 90 cm⁻¹ that pressure softens fast, they were −5.9 and −4.4.", "Polar modes are taken at their transverse frequencies.", "The remaining notes are on the crystal's structure and ground state.", "r²SCAN puts Cu's and Ag's filled d levels too high, so such a compound's gap is typically 0.6 to 1.1 eV too narrow, and can close."], "values": {"highest_mode_slope_cm-1_per_GPa": 6.8, "highest_mode_gruneisen_parameter": 1.03, "least_gruneisen_parameter_of_modes_from_50_cm-1": -0.7, "modes": [{"frequency_cm-1": 72, "symmetry": "A2", "allowed_in": "Raman", "gruneisen_parameter": -0.7, "slope_cm-1_per_GPa": -0.6, "kinetic_energy_and_motion": "Cu 80%, S 20%"}, {"frequency_cm-1": 97, "symmetry": "B2", "allowed_in": "Raman and infrared", "gruneisen_parameter": 2.4, "slope_cm-1_per_GPa": 2.8, "kinetic_energy_and_motion": "Cu 79%"}, {"frequency_cm-1": 102, "symmetry": "B1", "allowed_in": "Raman and infrared", "gruneisen_parameter": 0.0, "slope_cm-1_per_GPa": 0.0, "kinetic_energy_and_motion": "Se 49%, Cu 34%"}, {"frequency_cm-1": 103, "symmetry": "A1", "allowed_in": "Raman and infrared", "gruneisen_parameter": 1.6, "slope_cm-1_per_GPa": 2.0, "kinetic_energy_and_motion": "Cu 91%"}, {"frequency_cm-1": 142, "symmetry": "A1", "allowed_in": "Raman and infrared", "gruneisen_parameter": 3.2, "slope_cm-1_per_GPa": 5.5, "kinetic_energy_and_motion": "Cu 51%, Se 39%"}, {"frequency_cm-1": 152, "symmetry": "B2", "allowed_in": "Raman and infrared", "gruneisen_parameter": 2.8, "slope_cm-1_per_GPa": 5.2, "kinetic_energy_and_motion": "Cu 51%, Se 44%"}, {"frequency_cm-1": 211, "symmetry": "B2", "allowed_in": "Raman and infrared", "gruneisen_parameter": 1.59, "slope_cm-1_per_GPa": 4.1, "kinetic_energy_and_motion": "S 30%, Se 29%, Cu 25%"}, {"frequency_cm-1": 269, "symmetry": "B1", "allowed_in": "Raman and infrared", "gruneisen_parameter": 2.18, "slope_cm-1_per_GPa": 7.2, "kinetic_energy_and_motion": "S 58%, Cu 19%"}, {"frequency_cm-1": 276, "symmetry": "B2", "allowed_in": "Raman and infrared", "gruneisen_parameter": 1.63, "slope_cm-1_per_GPa": 5.5, "kinetic_energy_and_motion": "S 93%"}, {"frequency_cm-1": 279, "symmetry": "A1", "allowed_in": "Raman and infrared", "gruneisen_parameter": 1.65, "slope_cm-1_per_GPa": 5.6, "kinetic_energy_and_motion": "S 61%, Se 22%"}, {"frequency_cm-1": 286, "symmetry": "B1", "allowed_in": "Raman and infrared", "gruneisen_parameter": 1.51, "slope_cm-1_per_GPa": 5.3, "kinetic_energy_and_motion": "Si 65%, S 17%"}, {"frequency_cm-1": 287, "symmetry": "A2", "allowed_in": "Raman", "gruneisen_parameter": 1.98, "slope_cm-1_per_GPa": 7.0, "kinetic_energy_and_motion": "S 80%, Cu 20%"}, {"frequency_cm-1": 314, "symmetry": "A1", "allowed_in": "Raman and infrared", "gruneisen_parameter": 1.05, "slope_cm-1_per_GPa": 4.0, "kinetic_energy_and_motion": "S 68%, Si 22%"}, {"frequency_cm-1": 493, "symmetry": "A1", "allowed_in": "Raman and infrared", "gruneisen_parameter": 1.0, "slope_cm-1_per_GPa": 6.0, "kinetic_energy_and_motion": "Si 56%, S 42%; stretches Si–S"}, {"frequency_cm-1": 542, "symmetry": "B2", "allowed_in": "Raman and infrared", "gruneisen_parameter": 1.03, "slope_cm-1_per_GPa": 6.8, "kinetic_energy_and_motion": "Si 61%, S 39%; stretches Si–S"}], "bulk_modulus_GPa": 82, "percent_change_of_axes_for_1_percent_of_volume": {"a": 0.33, "b": 0.32, "c": 0.35}}, "structure": {"cell": {"a": 3.745, "b": 11.056, "c": 5.371}, "sites": [["Cu", "4d", 0, 0.3252, 0], ["Si", "2a", 0, 0, 0.0602], ["Se", "2b", 0, 0.5, 0.2856], ["S", "4d", 0, 0.1631, 0.2632]], "relaxed_in": "r²SCAN", "starting_structure": "a calculated one, made by putting other elements into a structure from the Materials Project or the Crystallography Open Database and relaxing it with the learned potential PET-OMat"}, "ground_state": {"method": "r²SCAN", "program": "dft", "energy_above_hull_meV_per_atom": 5, "magnetic_order": "none"}, "notes_on_the_results": {"notes": ["A separate calculation of its harmonic spectrum, by frozen waves, found no imaginary mode at its own wavevectors."]}, "run_times": {"this_property": ["r²SCAN relaxation in a fixed cell, 6 runs (6 atoms, 320 k-points): from 19 s (2 steps) to 37 s (5 steps) on 4 vCPUs (AMD EPYC), summing to 2.8 min.", "r²SCAN DFPT Γ-point phonons with their ground state, 3 runs (6 atoms, 320 k-points): 21 to 28 s each on 16 vCPUs (AMD EPYC), summing to 73 s.", "Together these used 31 vCPU-minutes."]}}